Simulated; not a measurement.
{"formula": "FeCoRhGa", "space_group": "F-43m", "property": "magnetocrystalline anisotropy and orbital moments", "method": {"name": "r²SCAN with spin–orbit coupling, by second variation with a local stand-in for r²SCAN's exchange–correlation kernel in the spins' response", "program": "dft", "known_error": "We haven't tested its orbital moments against measurements."}, "notes": ["Orbital moments are means over a site's atoms, within atomic spheres, in second variation, and positive where parallel to the atom's spin.", "The finest k-mesh has 729 points, with 41 empty bands and a smearing of 0.1 eV.", "The remaining notes are on the crystal's structure and ground state.", "r²SCAN puts the magnetic metals Cr, Fe and Co too low in energy beside many of their compounds, so one that has been made can seem unstable, most of all where that element is among its competing phases.", "r²SCAN can give a metal moments that are too large, or that the real one lacks, and can choose the wrong order."], "structure": {"cell": {"a": 5.863}, "sites": [["Fe", "4a", 0, 0, 0], ["Co", "4c", 0.25, 0.25, 0.25], ["Rh", "4d", 0.75, 0.75, 0.75], ["Ga", "4b", 0.5, 0.5, 0.5]], "relaxed_in": "r²SCAN", "starting_structure": "a calculated one from the Open Quantum Materials Database"}, "values": {"anisotropy_constant_MJ_per_m3": null, "spin_magnetisation_T": 1.16, "orbital_moments_μB": {"spins along a": {"Fe": 0.046, "Co": 0.042, "Rh": 0.016}}}, "ground_state": {"method": "r²SCAN", "program": "dft", "energy_above_hull_meV_per_atom": 68, "magnetic_order": "ferromagnetic"}, "notes_on_the_results": {"notes": ["Spin–orbit coupling is added to the collinear state by second variation. In r²SCAN the spin moments within atomic spheres are Fe 3.20, Co 1.61, Rh 0.50, Ga −0.05 μB.", "The crystal and its order are cubic, so to second order in the coupling no direction is favoured. The fourth-order constant that is left isn't calculated. In a metal it is usually some hundredths of a MJ/m³, but can be much more where an atom has a large orbital moment."]}, "run_times": {"this_property": ["r²SCAN single point with force-theorem magnetic anisotropy (4 atoms, 9×9×9 k-mesh, spin-polarised): 29 s on 4 vCPUs (AMD EPYC)."]}}